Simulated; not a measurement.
{"formula": "C6H4Cl2", "space_group": "P2_1/c", "property": "spin–orbit splittings at the band edges", "method": {"name": "r²SCAN with spin–orbit coupling", "program": "dft", "known_error": "In our tests on 11 semiconductors with no atom heavier than tellurium, r²SCAN's split-off energies were typically 5% under the measured ones (in Carrier and Wei, arXiv:cond-mat/0403409), while its gaps are usually too narrow, and its spin splittings have had only one test against measurement (Sakano et al., arXiv:1205.3005)."}, "notes": ["The bands, and so the gap, were made self-consistent with spin–orbit coupling, with no atom moved.", "The crystal has an inversion, which with time reversal keeps every level twofold, so no band's spins are split.", "Coordinates of k are in the reciprocal axes of the conventional cell.", "The remaining notes are on the crystal's structure and ground state.", "In a crystal of molecules, the gap in r²SCAN+rVV10 was typically 35 to 45% narrower than by G₀W₀ in our tests."], "structure": {"cell": {"a": 3.82, "b": 5.618, "c": 13.85, "beta": 100.03}, "sites": [["C", "4e", 0.0101, 0.0669, 0.0975], ["C", "4e", 0.1496, 0.7152, 0.4776], ["C", "4e", 0.158, 0.6466, 0.5742], ["H", "4e", 0.0174, 0.1177, 0.1732], ["H", "4e", 0.2669, 0.6183, 0.9602], ["Cl", "4e", 0.3603, 0.6682, 0.1683]], "relaxed_in": "r²SCAN+rVV10", "starting_structure": "a measured one from the Crystallography Open Database"}, "values": {"r²SCAN_gap_without_the_coupling_eV": 4.1, "r²SCAN_gap_with_the_coupling_eV": 4.1, "valence_top_at": "near k = (0.13, 0.33, −0.31)", "conduction_bottom_at": "near k = (0.5, 0.46, 0)", "valence_spin_splitting_meV": 0, "valence_spin_splitting_coefficient_α_eV_Å": 0, "conduction_spin_splitting_meV": 0, "conduction_spin_splitting_coefficient_α_eV_Å": 0}, "ground_state": {"method": "r²SCAN+rVV10", "program": "dft", "energy_above_hull_meV_per_atom": 184, "magnetic_order": "none"}, "notes_on_the_results": {"notes": ["Without the coupling, neither edge is a threefold level that lies clear of the other bands, so no split-off energy is given.", "The remaining notes are on the crystal's structure and ground state.", "Its volume ends 9% smaller than in the measured structure from which it began. The calculation leaves out thermal and zero-point expansion."]}, "run_times": {"this_property": ["r²SCAN single point (24 atoms, 36 k-points): 8 s on 4 vCPUs (AMD EPYC).", "r²SCAN single point (24 atoms, 140 k-points): 8 s on 16 vCPUs (AMD EPYC).", "r²SCAN single point with band energies, 3 runs (24 atoms, 36 k-points): from 6 s (bands at 44 k-points) to 8 s (bands at 94 k-points) on 16 vCPUs (AMD EPYC), summing to 20 s.", "r²SCAN+SOC single point with band energies (24 atoms, 36 k-points, with a search for the band edges over many further k-points): 15 s on 16 vCPUs (AMD EPYC).", "Together these used 12 vCPU-minutes."]}}